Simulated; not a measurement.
{"formula": "Pd(O2)F2", "space_group": "P-1", "property": "effective masses", "method": {"name": "r²SCAN+rVV10 without spin–orbit coupling or phonons, as the bare bands' conductivity masses, averaged over each edge's carriers at 300 K", "program": "The DFT code and BoltzTraP2 26.3.1"}, "notes": ["A carrier's mass is the harmonic mean over directions.", "The distance to the next band is the least at one k-point, among the states within 0.1 eV of the edge.", "Coordinates of k are in the reciprocal axes of the conventional cell.", "The remaining notes are on the crystal's structure and ground state.", "In our tests on compounds of Rh, Ir, Pd, Pt or Au with oxygen or a halogen, the gap in r²SCAN+rVV10 was typically 30 to 50% narrower than HSE06's, which may itself be too wide."], "caution": "Some of these results are doubtful; see the notes after them.", "values": {"electron_mass_mₑ": 2.7, "electron_masses_by_direction_mₑ": {"at 16° from the normal to the ac plane": 1.8, "at 16° from [1−1−1]": 3.0, "at 24° from a": 4.6}, "electron_mass_within_layers_mₑ": 2.4, "electron_density_of_states_mass_mₑ": 4.1, "effective_density_of_conduction_states_at_300_K_per_cm3": 2.1e+20, "conduction_bottom_at": "near k = (0.38, 0.26, 0.13)", "distance_to_the_next_conduction_band_eV": 0.34, "hole_mass_mₑ": 5.3, "hole_masses_by_direction_mₑ": {"at 7° from [01−1]": 3.1, "at 19° from [1−1−1]": 5.2, "at 23° from a": 18}, "hole_mass_within_layers_mₑ": 4.2, "hole_density_of_states_mass_mₑ": 8.2, "effective_density_of_valence_states_at_300_K_per_cm3": 5.9e+20, "valence_top_at": "near k = (−0.37, 0.17, 0.19)", "distance_to_the_next_valence_band_eV": 0.15}, "structure": {"cell": {"a": 4.662, "b": 5.379, "c": 5.635, "alpha": 69.4, "beta": 87.44, "gamma": 68.46}, "sites": [["Pd", "2i", 0.0191, 0.1865, 0.1576], ["O", "2i", 0.1835, 0.6844, 0.5704], ["O", "2i", 0.3113, 0.8507, 0.4297], ["F", "2i", 0.2237, 0.0444, 0.8658], ["F", "2i", 0.2573, 0.4346, 0.1363]], "relaxed_in": "r²SCAN+rVV10", "starting_structure": "a calculated one from the Alexandria database"}, "ground_state": {"method": "r²SCAN+rVV10", "program": "dft", "energy_above_hull_meV_per_atom": 39, "magnetic_order": "none"}, "notes_on_the_results": {"notes": ["The gap of these bands, 1.18 eV, is well under HSE06's with spin–orbit coupling, 2.16, so their edges may be other states than the real ones, or have other shapes."], "on_the_method": {"known_error": "We have no test on bands as narrow as its holes', whose masses depend strongly on the functional, and whose real carriers often hop as small polarons."}}, "run_times": {"this_property": ["r²SCAN+rVV10 single point with band energies, 4 runs (10 atoms, 80 k-points): from 7 s (bands at 242 k-points) to 12 s (bands at 289 k-points) on 16 vCPUs (AMD EPYC), summing to 35 s.", "r²SCAN+rVV10 single point with band energies, 2 runs (10 atoms, 80 k-points): 7 s (bands at 2 k-points) and 10 s (bands at 63 k-points) on 4 vCPUs (AMD EPYC).", "BoltzTraP2, band interpolation and Boltzmann transport (10 atoms, 4 bands, 554 irreducible k-points): 14 s on 4 vCPUs (AMD EPYC).", "Together these used 11 vCPU-minutes."]}}